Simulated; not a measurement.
{"formula": "Ce2Ni2Sn", "space_group": "Immm", "property": "orbital make-up of the electronic states", "method": {"name": "r²SCAN, with Löwdin's projections of the states", "program": "our DFT code", "known_error": "In our tests on 61 crystals, our DFT code and VASP agreed within 0.05 eV on a centre and 1 point on a share nine times in ten, but another choice of orbitals often changes a share by 10 to 60% of itself, and typically moves a centre by 0.1 eV, or by 0.3 for an early metal's d and 0.7 for a metal's p."}, "notes": ["Our DFT code projects the states on free atoms' orbitals, made orthogonal by Löwdin's method, and our own script averages over energy, so counts and shares are approximate.", "A shell's centre is the mean energy of the middle 80% of its filled states, over all its element's atoms, and its marks are the means around their 10% and 90% points. Its count includes its share of the bonds, so a formally empty shell has one too.", "Energies are from the Fermi level, and states are counted down to −12 eV, or −17 for Ce 5d, Sn 5s and Sn 5p. A shell may have gaps between its marks, so its centre is a mean and needn't be a level. Weight in a distant band can pull a mark far out, and the centre too.", "Densities of states are of both spins, and are converged to about 5%, except beside narrow peaks and in dips. Those at the Fermi level are averaged over about 0.1 eV, so beside a steep edge they take in its tail.", "The rest of the states lies in shells that aren't named, such as most elements' outer s, or in no orbital, as between the atoms. Most metals' empty p shells aren't projected on, so their neighbours' counts and shares take in part of that weight.", "The d shell of Ce is wide enough to take in part of the neighbours' states, so its weight in the filled states and at the Fermi level can be too high.", "These states are calculated without spin–orbit coupling, which would split Ce 4f and Sn 5p.", "The remaining notes are on the crystal's structure and ground state.", "A real form can lie above another if it is made at high pressure or temperature. DFT can also misrank two forms, as r²SCAN puts rutile above anatase, and hcp Co above bcc.", "r²SCAN leaves the 4f electron of trivalent Ce at the Fermi level, which can make an insulator a metal. A partly filled 4f shell has several states in r²SCAN, and a calculation can end in one that is up to 0.1 eV per atom above the lowest.", "r²SCAN can give a metal moments that are too large, or that the real one lacks, and can choose the wrong order."], "caution": "The crystal's structure or ground state is in some doubt; see the notes after the results.", "values": {"filled_shells": {"Ce 5d": {"electrons_per_atom": 2.4, "centre_eV": -2.2, "lower_mark_eV": -5.2, "upper_mark_eV": -0.4}, "Ce 4f": {"electrons_per_atom": 1.2, "centre_eV": -0.4, "lower_mark_eV": -1.9, "upper_mark_eV": -0.1}, "Ni 3d": {"electrons_per_atom": 8.9, "centre_eV": -1.84, "lower_mark_eV": -2.7, "upper_mark_eV": -0.9}, "Sn 5s": {"electrons_per_atom": 1.3, "centre_eV": -7.76, "lower_mark_eV": -8.3, "upper_mark_eV": -4.6}, "Sn 5p": {"electrons_per_atom": 2.9, "centre_eV": -2.47, "lower_mark_eV": -4.4, "upper_mark_eV": -0.6}}, "states_at_the_fermi_level_per_eV_per_atom": 1.2, "mean_states_per_eV_per_atom_in_ranges_from_the_fermi_level": {"−1.5 to 0 eV": 1.3, "−0.3 to 0 eV": 1.51, "0 to 0.3 eV": 0.83, "0 to 1.5 eV": 2.61}, "shares_at_the_fermi_level_percent": {"Ce 4f": 61, "Ce 5d": 18, "Ni 3d": 12, "Sn 5p": 4, "the rest": 5}, "states_at_the_fermi_level_per_eV_per_atom_of_its_element": {"Ce 5d": 0.54, "Ce 4f": 1.83, "Ni 3d": 0.36, "Sn 5s": 0.029, "Sn 5p": 0.25}}, "structure": {"cell": {"a": 4.349, "b": 5.735, "c": 8.469}, "sites": [["Ce", "4i", 0, 0, 0.3], ["Ni", "4g", 0, 0.2863, 0], ["Sn", "2b", 0, 0.5, 0.5]], "relaxed_in": "r²SCAN", "starting_structure": "a calculated one from the Materials Project"}, "ground_state": {"method": "r²SCAN", "program": "our DFT code", "energy_above_hull_meV_per_atom": 53, "magnetic_order": "ferromagnetic"}, "notes_on_the_results": {"notes": ["Within 1.5 eV of the Fermi level the density of states, per eV and atom and averaged over about 0.1 eV, is highest (6.23) at +1.45 eV. Within 1.5 eV of the Fermi level it is lowest (0.80) at +0.20 eV.", "The remaining notes are on the crystal's structure and ground state.", "Another structure of this formula, one built by analogy with a form of Pu₂Ni₂Sn, in space group P4/mbm, lies 27 meV per atom below the crystal."]}, "run_times": {"this_property": ["Our DFT code, r²SCAN single point with density of states (5 atoms, 10×10×10 k-mesh, 19×19×19 k-mesh for the density of states, spin-polarised): 90 s on 16 vCPUs (AMD EPYC)."]}}